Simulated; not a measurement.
{"formula": "Ag2MgAsSe4", "space_group": "I-4", "property": "plasma frequency and Fermi velocity", "method": {"name": "r²SCAN+rVV10", "program": "The DFT code and BoltzTraP2 26.3.1", "known_error": "In our tests on 28 metals, its plasma frequencies missed the measured ones by 13% in the median and were mostly too high, most of all in the magnets Fe and FeSn, at 1.7 and 2.6 times the measured."}, "notes": ["BoltzTraP2 interpolated the bands from 456 irreducible k-points. The sums over the Fermi surface are at 300 K, without spin–orbit coupling. The plasma frequency is Drude's, unscreened. All electrons are taken to have one mean free path λ, which isn't calculated. Correlations that make electrons heavier are left out."], "structure": {"cell": {"a": 6.063, "c": 11.404}, "sites": [["Ag", "2a", 0, 0, 0], ["Ag", "2c", 0, 0.5, 0.25], ["Mg", "2b", 0, 0, 0.5], ["As", "2d", 0, 0.5, 0.75], ["Se", "8g", 0.2359, 0.2573, 0.6278]], "relaxed_in": "r²SCAN+rVV10", "starting_structure": "a calculated one from the Alexandria database"}, "values": {"plasma_frequency_eV": 1.72, "rms_fermi_velocity_1e5_m_per_s": 2.38, "resistivity_times_mean_free_path_1e-16_ohm_m2": 40.7, "lowest_plasma_frequency_eV": 0.91, "highest_plasma_frequency_eV": 2.01, "resistivity_times_mean_free_path_along_best_axis_1e-16_ohm_m2": 30.4, "resistivity_times_mean_free_path_along_worst_axis_1e-16_ohm_m2": 128}, "ground_state": {"method": "r²SCAN+rVV10", "program": "dft", "energy_above_hull_meV_per_atom": 130, "magnetic_order": "none"}, "notes_on_the_results": {"notes": ["The plasma frequency is 2.01 eV in the ab plane and 0.91 along c, with a root mean square of 1.72. On their own k-mesh, these sums have 0.53 states per eV and atom at the Fermi level.", "The resistivity times λ is 30.4 × 10⁻¹⁶ Ω m² in the ab plane and 128 along c, with a harmonic mean of 40.7."]}, "run_times": {"this_property": ["r²SCAN+rVV10 single point with band energies, 5 runs (8 atoms, 245 k-points): from 9 s (bands at 67 k-points) to 27 s (bands at 456 k-points) on 16 vCPUs (AMD EPYC), summing to 98 s.", "BoltzTraP2, band interpolation and Boltzmann transport, 3 runs (8 atoms, 1 band): from 2 s (67 irreducible k-points) to 2 s (456 irreducible k-points) on 4 vCPUs (Intel Xeon), summing to 6 s.", "Together these used 27 vCPU-minutes."]}}